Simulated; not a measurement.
{"formula": "YAgSeS", "space_group": "Cmm2", "property": "effective masses", "method": {"name": "r²SCAN without spin–orbit coupling or phonons, as the bare bands' conductivity masses, averaged over each edge's carriers at 300 K", "program": "The DFT code and BoltzTraP2 26.3.1", "known_error": "In our tests against HSE06 with spin–orbit coupling, r²SCAN's mean masses were 8% off for the electrons of 12 semiconductors and 13% off for the holes of nine, which were mostly too light."}, "notes": ["A carrier's mass is the harmonic mean over directions.", "The distance to the next band is the least at one k-point, among the states within 0.1 eV of the edge.", "The remaining notes are on the crystal's structure and ground state.", "r²SCAN puts Cu's and Ag's filled d levels too high, so such a compound's gap is typically 0.6 to 1.1 eV too narrow, and can close."], "structure": {"cell": {"a": 9.187, "b": 9.682, "c": 4.173}, "sites": [["Ag", "4c", 0.25, 0.25, 0], ["Y", "2a", 0, 0, 0.1797], ["Y", "2b", 0, 0.5, 0.7296], ["Se", "4e", 0, 0.2032, 0.6828], ["S", "4d", 0.3008, 0, 0.2236]], "relaxed_in": "r²SCAN", "starting_structure": "a calculated one from the Open Quantum Materials Database"}, "values": {"electron_mass_mₑ": 0.42, "electron_masses_by_direction_mₑ": {"along c": 0.27, "along b": 0.41, "along a": 0.95}, "electron_density_of_states_mass_mₑ": 0.44, "effective_density_of_conduction_states_at_300_K_per_cm3": 7.3e+18, "conduction_bottom_at": "Γ", "distance_to_the_next_conduction_band_eV": 0.39, "hole_mass_mₑ": 0.63, "hole_masses_by_direction_mₑ": {"along b": 0.57, "along c": 0.65, "along a": 0.69}, "hole_density_of_states_mass_mₑ": 0.62, "effective_density_of_valence_states_at_300_K_per_cm3": 1.2e+19, "valence_top_at": "Γ", "distance_to_the_next_valence_band_eV": 0.53}, "ground_state": {"method": "r²SCAN", "program": "dft", "energy_above_hull_meV_per_atom": 21, "magnetic_order": "none"}, "run_times": {"this_property": ["r²SCAN single point with band energies, 3 runs (8 atoms, 48 k-points): from 14 s (bands at 52 k-points) to 25 s (bands at 120 k-points) on 4 vCPUs (AMD EPYC), summing to 55 s.", "r²SCAN single point with band energies, 3 runs (8 atoms, 48 k-points): from 8 s (bands at 195 k-points) to 12 s (bands at 320 k-points) on 16 vCPUs (AMD EPYC), summing to 32 s.", "BoltzTraP2, band interpolation and Boltzmann transport (8 atoms, 3 bands, 487 irreducible k-points): 20 s on 4 vCPUs (AMD EPYC).", "Together these used 14 vCPU-minutes."]}}